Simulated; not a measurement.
{"material": "amorphous SiO₂/largely crystalline HfO₂ with an oxide layer of Ga", "family": "dipole layers between amorphous silica and largely crystalline hafnia", "design": {"dopant": "Ga", "codopant": null, "share": 50}, "added_cations_1e14_per_cm2": {"Ga": 7.26}, "method": "Learned potentials made this structure. NEP89 quenched the two films, and PET-MAD relaxed them, and then, with every mass set to 25 u, melted the middle of the stack at 5000 K, held it at 3200 K for 4.5 ps, cooled it to 1400 K in 9 ps and then to 100 K, and relaxed it. r²SCAN at 500 eV (PAW, Γ point, dipole correction) then relaxed it for up to 12 steps, towards 0.12 eV/Å. Atoms tagged 0 stayed where the potentials put them, and those tagged 2 moved as one body. The undoped stacks' and crystalline oxides' values were calculated beforehand in the DFT code, with the same PAW files. A threshold shift is the vacuum step of a blank, which is the same stack with a layer of HfO₂, less this stack's.", "check_against_measurements": "This method missed its check: for six elements, differences between mean shifts were 0.32 V off, where 0.25 was allowed and predicting no change gives 0.44. That supports a large change's direction, and not its size. The other quantities are unchecked. No measured shift was compared for Ga.", "limits": "There is no silicon channel, gate metal or fixed charge, and the layer was put at the interface by hand. The potentials have no explicit long-range electrostatics. PET-MAD's energies favour large dipoles more than r²SCAN's do, so it probably exaggerates differences between layers. The slab's free faces can set its gap. The melt's height is fixed by an assumed volume for each oxide, which the added thickness mostly repeats.", "note": "This is one small glass. Its step scatters from glass to glass by 0.6 to 1.2 V, depending on the layer, so only the mean of many is a prediction. A state's shares are as the DFT code divides it among the atoms, and another division would give other shares.", "zero_of_the_shifts": "The blank only adds HfO₂ to HfO₂, which should shift nothing, yet its vacuum step lies 0.26 ± 0.05 V from that of the stack with no layer, for an unknown cause. So the zero of these shifts is unsure by about that much, and those from the blank were mostly more negative than the measured ones.", "threshold_shift_of_all_cells_V": {"mean": 0.137, "standard_error": 0.067, "cells": 128, "mean_from_the_stack_with_no_layer": 0.402}, "r2SCAN": {"vacuum_step_hafnia_less_silica_eV": -2.899, "slab_gap_eV": 3.608, "highest_filled_state_shares": {"O": 0.95, "Si": 0.02, "Hf": 0.01, "Ga": 0.02}, "lowest_empty_state_shares": {"O": 0.4, "Si": 0.0, "Hf": 0.59, "Ga": 0.01}, "threshold_shift_V": 0.971, "largest_force_left_eV_per_angstrom": 0.07, "dopants": {"Ga": {"effective_coordination_number": 4.03, "oxygen_bond_angstrom": 1.859, "share_of_its_oxygens_on_Si": 0.56, "share_of_its_oxygens_on_Hf": 0.48}}, "Si_O_Si_bridges": 36, "oxygens_on_one_Si": 24, "O_O_bonds": 0}, "structure_from_the_learned_potentials": {"cell_angstrom": [10.5, 10.5, 29.0], "elements": "O O O O Si O O Si Si Si O O Si O O O O Si Si O O O O O Si Si O Si O O O O O Si Si Si O Si Si Si Si O O O O O O Si O O O O O O O O O O Si Si Si O O Si O O Si O O O Si O O O O O Hf O O Hf O O O O Hf O O O O O O O Hf O Hf O Hf O O Hf O O Hf Hf Hf Hf O Hf Hf O O Hf O O Hf O O O O O O Hf Hf O Hf O O O O O Hf Hf Hf O O Hf O Hf O O Hf O O O Ga O O O O Ga O O Ga Ga Ga O O O Ga O Ga Ga O O", "tags": "10110100000110001001000101100101011111111000110110010101111011101001000121111222212212211111221112221112111221121212212121112112121222221221122211111111111111111111", "positions_angstrom": [[9.771, 5.991, 10.194], [8.428, 9.501, 7.604], [1.218, 2.41, 9.828], [2.189, 6.472, 13.793], [6.46, 1.243, 6.128], [7.535, 0.657, 10.194], [7.334, 5.438, 5.845], [0.918, 10.482, 6.642], [5.293, 10.36, 8.373], [8.407, 6.592, 6.303], [3.147, 2.494, 6.211], [0.952, 4.589, 15.398], [6.333, 0.185, 11.157], [2.041, 4.934, 6.181], [6.105, 4.55, 8.095], [6.341, 0.931, 7.72], [5.214, 10.321, 10.003], [0.314, 2.493, 8.455], [7.405, 8.448, 8.3], [2.127, 10.476, 10.012], [0.814, 1.424, 7.365], [8.409, 8.034, 5.473], [5.873, 8.886, 7.911], [4.795, 5.39, 10.12], [0.693, 5.272, 7.049], [4.813, 2.601, 11.496], [5.727, 1.414, 12.061], [3.574, 0.929, 6.256], [9.287, 2.164, 8.848], [5.254, 2.803, 9.936], [3.861, 0.274, 7.732], [3.278, 2.138, 11.4], [2.281, 0.068, 5.744], [0.834, 9.641, 9.448], [2.628, 6.97, 12.308], [10.03, 3.942, 14.915], [6.444, 1.065, 15.798], [0.75, 6.569, 9.862], [9.02, 1.232, 10.153], [2.648, 9.568, 16.012], [8.821, 9.485, 16.187], [7.872, 6.982, 7.795], [10.147, 10.115, 5.694], [5.003, 0.852, 5.458], [6.773, 9.627, 12.28], [1.877, 6.218, 11.027], [0.218, 3.897, 7.714], [6.468, 2.343, 16.713], [9.31, 0.48, 16.401], [9.927, 5.966, 6.278], [1.153, 6.205, 8.277], [6.917, 5.792, 11.643], [7.592, 0.254, 5.468], [1.483, 9.898, 14.985], [3.555, 4.084, 8.222], [9.23, 2.048, 11.521], [6.558, 6.127, 14.315], [5.021, 4.004, 12.299], [1.985, 1.37, 10.843], [6.264, 4.364, 6.463], [5.27, 5.513, 11.662], [10.054, 10.48, 9.978], [0.653, 8.177, 10.028], [4.898, 4.13, 9.135], [1.278, 0.926, 12.274], [6.743, 2.852, 6.013], [3.355, 4.049, 6.596], [10.448, 2.358, 18.499], [0.94, 9.397, 7.846], [4.732, 4.597, 5.908], [8.635, 9.6, 5.995], [7.583, 8.301, 9.896], [4.495, 9.552, 21.727], [0.568, 4.404, 19.692], [8.275, 0.728, 19.759], [8.279, 4.196, 19.844], [6.735, 2.377, 19.57], [7.264, 0.806, 23.486], [1.966, 9.55, 21.52], [0.724, 2.552, 23.109], [7.264, 7.808, 23.498], [3.134, 4.308, 19.876], [7.264, 4.301, 23.492], [4.821, 4.306, 23.535], [5.883, 9.598, 15.858], [4.82, 7.8, 23.538], [4.5, 2.554, 21.722], [8.342, 7.937, 19.894], [5.668, 0.646, 19.824], [5.593, 5.907, 17.762], [5.736, 4.136, 19.448], [2.837, 0.832, 19.816], [5.969, 2.553, 23.115], [9.742, 9.552, 21.729], [4.275, 4.169, 17.852], [8.329, 6.069, 18.071], [9.569, 4.341, 18.164], [4.822, 0.805, 23.538], [7.215, 6.061, 21.537], [5.968, 9.552, 23.118], [9.332, 4.774, 13.722], [3.138, 7.962, 19.661], [2.209, 6.009, 15.67], [0.719, 6.053, 23.111], [1.736, 2.753, 19.396], [1.708, 9.476, 19.404], [2.666, 7.985, 16.495], [3.381, 7.802, 22.006], [5.964, 6.053, 23.118], [0.638, 7.722, 19.67], [7.713, 2.357, 17.795], [8.628, 7.804, 22.02], [3.932, 5.049, 15.807], [7.214, 9.554, 21.533], [6.888, 5.888, 19.418], [4.498, 6.054, 21.718], [10.076, 4.306, 23.54], [5.213, 9.634, 17.86], [2.017, 7.806, 23.484], [5.815, 7.706, 19.497], [9.744, 6.056, 21.725], [1.725, 6.018, 19.418], [6.883, 9.463, 19.412], [7.779, 9.21, 17.523], [3.384, 4.304, 22.003], [8.721, 7.408, 12.556], [9.85, 8.266, 16.348], [1.971, 2.555, 21.52], [5.355, 7.689, 16.123], [2.017, 4.3, 23.478], [4.408, 7.568, 17.941], [3.386, 0.803, 22.004], [8.632, 4.305, 22.018], [10.077, 0.804, 23.538], [9.747, 2.556, 21.726], [0.722, 9.55, 23.11], [0.344, 6.024, 17.807], [8.634, 0.804, 22.015], [2.017, 0.8, 23.474], [2.615, 10.246, 17.576], [9.637, 7.688, 18.263], [1.968, 6.059, 21.525], [10.075, 7.801, 23.542], [7.219, 2.558, 21.531], [8.306, 6.899, 10.762], [7.772, 9.239, 14.927], [9.85, 10.074, 13.191], [4.056, 10.037, 15.356], [2.719, 2.928, 17.734], [7.987, 5.849, 13.345], [6.029, 3.831, 16.341], [5.184, 2.122, 17.86], [1.239, 9.703, 13.194], [9.428, 0.89, 18.179], [5.695, 5.709, 15.757], [3.045, 5.936, 17.91], [2.295, 8.56, 12.305], [9.162, 3.976, 16.29], [8.29, 9.101, 13.093], [10.42, 9.842, 18.671], [4.195, 0.629, 18.463], [10.078, 1.473, 12.974], [4.252, 6.627, 12.256], [10.276, 2.43, 14.426]]}, "structure_after_r2SCAN": {"cell_angstrom": [10.5, 10.5, 29.0], "elements": "O O O O Si O O Si Si Si O O Si O O O O Si Si O O O O O Si Si O Si O O O O O Si Si Si O Si Si Si Si O O O O O O Si O O O O O O O O O O Si Si Si O O Si O O Si O O O Si O O O O O Hf O O Hf O O O O Hf O O O O O O O Hf O Hf O Hf O O Hf O O Hf Hf Hf Hf O Hf Hf O O Hf O O Hf O O O O O O Hf Hf O Hf O O O O O Hf Hf Hf O O Hf O Hf O O Hf O O O Ga O O O O Ga O O Ga Ga Ga O O O Ga O Ga Ga O O", "tags": "10110100000110001001000101100101011111111000110110010101111011101001000121111222212212211111221112221112111221121212212121112112121222221221122211111111111111111111", "positions_angstrom": [[9.736, 5.928, 10.144], [8.428, 9.501, 7.604], [1.214, 2.38, 9.833], [2.016, 6.308, 13.686], [6.46, 1.243, 6.128], [7.508, 0.586, 10.186], [7.334, 5.438, 5.845], [0.918, 10.482, 6.642], [5.293, 10.36, 8.373], [8.407, 6.592, 6.303], [3.147, 2.494, 6.211], [0.699, 4.357, 15.32], [6.278, 0.158, 11.136], [2.041, 4.934, 6.181], [6.105, 4.55, 8.095], [6.341, 0.931, 7.72], [5.156, 10.324, 9.994], [0.314, 2.493, 8.455], [7.405, 8.448, 8.3], [2.09, 10.418, 10.031], [0.814, 1.424, 7.365], [8.409, 8.034, 5.473], [5.873, 8.886, 7.911], [4.731, 5.384, 10.117], [0.693, 5.272, 7.049], [4.768, 2.56, 11.491], [5.731, 1.407, 12.049], [3.574, 0.929, 6.256], [9.287, 2.164, 8.848], [5.217, 2.796, 9.942], [3.861, 0.274, 7.732], [3.248, 2.043, 11.435], [2.281, 0.068, 5.744], [0.795, 9.608, 9.44], [2.554, 6.891, 12.261], [9.796, 3.688, 14.827], [6.144, 0.732, 15.627], [0.704, 6.542, 9.832], [8.977, 1.204, 10.112], [2.347, 9.295, 15.885], [8.53, 9.17, 16.073], [7.872, 6.982, 7.795], [10.147, 10.115, 5.694], [5.003, 0.852, 5.458], [6.628, 9.546, 12.24], [1.839, 6.164, 10.972], [0.218, 3.897, 7.714], [6.146, 2.015, 16.534], [8.988, 0.169, 16.296], [9.927, 5.966, 6.278], [1.153, 6.205, 8.277], [6.843, 5.715, 11.583], [7.592, 0.254, 5.468], [1.169, 9.651, 14.895], [3.555, 4.084, 8.222], [9.167, 2.038, 11.471], [6.46, 5.864, 14.259], [4.934, 3.969, 12.297], [1.943, 1.317, 10.847], [6.264, 4.364, 6.463], [5.194, 5.47, 11.656], [10.019, 10.46, 9.95], [0.577, 8.148, 10.032], [4.898, 4.13, 9.135], [1.192, 0.852, 12.263], [6.743, 2.852, 6.013], [3.355, 4.049, 6.596], [10.095, 2.046, 18.383], [0.94, 9.397, 7.846], [4.732, 4.597, 5.908], [8.635, 9.6, 5.995], [7.583, 8.272, 9.899], [4.088, 9.22, 21.573], [0.218, 4.081, 19.549], [7.899, 0.406, 19.607], [7.887, 3.859, 19.708], [6.365, 2.062, 19.401], [6.857, 0.474, 23.332], [1.559, 9.218, 21.366], [0.317, 2.22, 22.955], [6.856, 7.476, 23.344], [2.756, 3.993, 19.734], [6.856, 3.969, 23.339], [4.413, 3.974, 23.381], [5.593, 9.266, 15.674], [4.413, 7.468, 23.384], [4.092, 2.222, 21.568], [7.966, 7.619, 19.755], [5.291, 0.326, 19.669], [5.274, 5.593, 17.595], [5.357, 3.807, 19.261], [2.489, 0.513, 19.678], [5.562, 2.221, 22.961], [9.335, 9.22, 21.576], [3.955, 3.838, 17.613], [7.979, 5.747, 17.954], [9.226, 4.028, 18.048], [4.415, 0.473, 23.384], [6.808, 5.729, 21.383], [5.56, 9.22, 22.964], [9.157, 4.524, 13.61], [2.78, 7.617, 19.504], [1.962, 5.767, 15.522], [0.311, 5.721, 22.957], [1.396, 2.431, 19.235], [1.373, 9.149, 19.253], [2.358, 7.72, 16.395], [2.974, 7.47, 21.852], [5.556, 5.721, 22.964], [0.291, 7.401, 19.534], [7.372, 2.05, 17.64], [8.221, 7.472, 21.866], [3.667, 4.763, 15.624], [6.806, 9.222, 21.379], [6.52, 5.56, 19.262], [4.091, 5.722, 21.564], [9.669, 3.974, 23.386], [4.9, 9.308, 17.691], [1.61, 7.474, 23.33], [5.453, 7.38, 19.348], [9.337, 5.724, 21.571], [1.382, 5.693, 19.246], [6.517, 9.138, 19.257], [7.457, 8.868, 17.381], [2.977, 3.972, 21.849], [8.647, 7.263, 12.52], [9.573, 7.967, 16.254], [1.563, 2.223, 21.366], [5.03, 7.366, 15.946], [1.61, 3.967, 23.324], [4.085, 7.247, 17.774], [2.978, 0.471, 21.85], [8.224, 3.973, 21.864], [9.67, 0.472, 23.384], [9.339, 2.224, 21.572], [0.315, 9.218, 22.956], [-0.012, 5.712, 17.694], [8.227, 0.472, 21.861], [1.61, 0.468, 23.32], [2.306, 9.965, 17.445], [9.287, 7.363, 18.145], [1.56, 5.727, 21.371], [9.668, 7.469, 23.388], [6.812, 2.226, 21.378], [8.259, 6.808, 10.693], [7.529, 8.932, 14.792], [9.695, 9.94, 13.021], [3.76, 9.729, 15.223], [2.392, 2.609, 17.581], [7.886, 5.69, 13.245], [5.704, 3.504, 16.164], [4.852, 1.786, 17.667], [1.079, 9.592, 13.075], [9.085, 0.579, 18.06], [5.436, 5.409, 15.579], [2.721, 5.61, 17.731], [2.245, 8.478, 12.312], [8.873, 3.719, 16.166], [8.149, 8.957, 12.977], [10.08, 9.548, 18.587], [3.858, 0.306, 18.298], [9.946, 1.332, 12.888], [4.182, 6.576, 12.284], [10.068, 2.165, 14.42]]}, "run_times": ["melt and quench of 2 cells with the learned potential PET-MAD, 64 runs (164 atoms): 2,658 to 6,344 s each on 4 vCPUs (AMD EPYC, Intel Xeon).", "r²SCAN relaxation, 128 runs (164 atoms): 89 to 1,094 s each on 16 vCPUs (AMD EPYC, Intel Xeon).", "HSE06 single point, 4 runs (164 atoms): 358 to 728 s each on 16 vCPUs (AMD EPYC, Intel Xeon)."]}